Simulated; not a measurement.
{"material": "amorphous Hf₈₉Al₁₁ oxynitride with 7% N", "nominal_atomic_percent": {"Al": 3.82, "Hf": 30.91, "N": 4.57, "O": 60.7}, "how_its_cells_were_made": "The learned potential PET-MAD-S 1.6 cooled 6 melts of about 99 atoms (starting temperature 4400 to 4500 K) at 96 to 290 K/ps, with its pressure corrected to DFT's, to 45% of their starting temperature, and then to 300 K in a few ps. VASP, in r²SCAN+rVV10 without spin, then relaxed each glass's atoms and volume at 0 K. Springs kept the hot anions from pairing. So fast a quench leaves more disorder than a real glass has, and the composition may really crystallise or unmix.", "cell": "Number 6 of 6. One cell's values scatter about the glass's.", "atoms_in_the_cell": {"Al": 5, "Hf": 31, "N": 5, "O": 62}, "structure": {"method": "A learned potential's quench, last relaxed in r²SCAN+rVV10 by our DFT code.", "cubic_cell_side_angstrom": 10.741, "positions_angstrom": {"Al": [[7.08, 5.83, 1.76], [7.15, 3.97, 4.5], [6.61, 10.1, 10.15], [4.94, 4.33, 6.89], [0.69, 8.68, 3.86]], "Hf": [[10.62, 2.76, 5.43], [6.5, 9.3, 7.02], [2.69, 1.99, 6.86], [10.31, 0.6, 10.53], [2.57, 5.44, 5.36], [0.72, 4.56, 8.8], [5.75, 1.29, 1.61], [8.97, 1.72, 2.62], [10.54, 6.76, 1.14], [8.2, 5.69, 6.96], [4.48, 4.32, 2.43], [9.05, 10.61, 5.37], [8.67, 3.48, 10.23], [5.23, 1.75, 8.84], [3.09, 7.05, 8.27], [2.68, 1.03, 3.47], [8.52, 9.07, 2.03], [8.21, 1.16, 8.13], [2.55, 9.49, 1.2], [2.01, 10.06, 8.84], [9.86, 5.38, 3.93], [2.82, 1.87, 0.17], [5.71, 4.72, 9.78], [5.54, 6.98, 5.46], [5.68, 1.47, 5.0], [5.59, 8.96, 3.03], [0.79, 3.87, 1.5], [8.93, 8.68, 9.09], [0.19, 7.58, 6.59], [3.01, 9.29, 5.6], [3.43, 6.7, 0.48]], "N": [[4.14, 6.1, 6.68], [1.93, 9.88, 3.29], [1.56, 0.22, 0.04], [3.0, 8.62, 9.85], [7.1, 2.66, 9.11]], "O": [[9.4, 4.54, 8.42], [5.27, 5.73, 1.09], [8.84, 4.1, 5.36], [0.76, 4.6, 4.99], [7.09, 0.44, 6.02], [2.02, 5.99, 9.65], [4.51, 8.82, 6.9], [8.39, 10.65, 9.86], [8.62, 9.72, 7.29], [7.44, 2.25, 3.92], [9.63, 10.74, 1.55], [2.8, 4.94, 1.38], [1.9, 8.47, 7.34], [2.0, 2.41, 2.07], [3.88, 0.3, 4.93], [7.47, 5.03, 0.08], [3.66, 0.49, 1.64], [9.46, 1.52, 6.58], [7.52, 2.14, 1.17], [6.93, 8.6, 9.25], [10.56, 9.23, 5.36], [4.72, 2.96, 0.46], [3.38, 3.73, 6.04], [5.78, 0.18, 3.3], [10.15, 8.04, 2.84], [3.11, 1.29, 8.93], [10.14, 1.13, 4.22], [1.02, 3.08, 7.39], [6.5, 4.99, 7.87], [4.44, 3.66, 8.52], [9.59, 7.11, 8.05], [6.37, 0.11, 8.4], [6.97, 7.59, 2.4], [1.61, 7.49, 4.92], [1.53, 3.27, 10.27], [7.01, 5.67, 5.13], [8.27, 10.23, 3.58], [10.45, 5.02, 0.03], [7.0, 7.35, 6.97], [5.94, 3.41, 5.66], [0.63, 5.59, 2.58], [1.58, 7.67, 1.18], [2.16, 0.04, 6.86], [4.21, 8.16, 4.31], [4.59, 2.41, 3.23], [6.52, 4.52, 2.87], [10.72, 9.77, 9.07], [10.1, 3.4, 3.18], [5.29, 0.53, 10.5], [4.74, 1.55, 6.9], [10.03, 2.47, 0.88], [1.38, 5.94, 7.22], [9.57, 6.59, 5.51], [4.01, 5.47, 3.96], [6.78, 9.94, 1.21], [6.48, 8.79, 4.99], [9.25, 8.1, 0.29], [9.75, 1.99, 9.18], [8.85, 5.83, 2.21], [4.21, 8.33, 1.6], [4.57, 6.34, 9.53], [1.72, 1.96, 5.01]]}}, "density": {"method": "The volume that VASP's r²SCAN+rVV10 gave after the learned potential's quench.", "known_error": "It was 4% from the measured density (root mean square) in 45 oxide glasses and dense films.", "g_per_cm3": 9.02}, "thermal_conductivity": {"method": "Calculated by the harmonic theory of Allen and Feldman, in r²SCAN+rVV10 without spin, by our plane-wave PAW DFT code. That relaxed the cell's atoms again at its volume, to 0.003 eV/Å, and found its force constants by perturbation theory, at 500 eV and Γ. They were interpolated to 4×4×4 wavevectors, with the long-ranged forces of the Born charges. A mode's diffusivity sums its couplings to the others by the heat flux, and we gave that sum's delta function a Gaussian's standard deviation of 1.2 meV, which is four spacings of the lower half of the modes. The modes have Bose–Einstein statistics, and the structure is frozen at every temperature. Anharmonicity, the long free paths of sound waves, any electrons' heat and a film's interfaces are left out.", "known_error": "It usually reads low, and it failed its check on films. For about 55 bulk oxide glasses at room temperature, it gave a median 0.8 of the measured value, and 0.65 to 1.1 for eight in ten. About a quarter of those were measured as diffusivities, which we multiplied by our own heat capacities. For 19 oxide and nitride films the median was 0.8 too, but that range was 0.5 to 1.6, and it predicted the changes between one laboratory's films no better than assuming none. In–Zn and In–Ga–Zn oxides read 0.45 to 0.75, and no oxide of Hf or Zr could be checked. Other temperatures are nearly unchecked, and the cold values can be much lower still, as Si₃N₄'s was at 100 K.", "at_300_k_w_per_m_k": 0.828, "along_x_y_and_z_at_300_k_w_per_m_k": [0.769, 0.831, 0.884], "by_temperature_w_per_m_k": {"100 K": 0.383, "150 K": 0.541, "200 K": 0.666, "250 K": 0.76, "300 K": 0.828, "400 K": 0.915, "500 K": 0.963, "600 K": 0.992}}, "dielectric_response": {"method": "Perturbation theory in r²SCAN+rVV10 by our DFT code, on a shifted 2×2×2 mesh, with the ions' part from the harmonic modes at Γ. One soft mode can dominate that part in a cell.", "known_error": "These weren't themselves checked against measurements. In 356 oxide cells both constants were a median 2% above those of a method in VASP, whose static constant erred by about 25% against measured oxides. That one was 1.6 to 1.8 times too high for five of nine films with much La or Zr, and only 0.4 to 0.6 of the four highest measured constants, those of Nb₂O₅, SrTa₂O₆, LaLuO₃ and a bismuth borate.", "electronic_dielectric_constant": 4.5, "static_dielectric_constant": 24.4, "mean_born_charges_e": {"Al": 3.04, "Hf": 4.98, "N": -3.05, "O": -2.49}}, "notes_on_the_results": {"remarks": ["1 of the 6 melts showed Bragg peaks at first, and ended amorphous only when cooled again, faster."]}, "run_times": ["r²SCAN+rVV10 relaxation, perturbation theory with a field and Allen–Feldman sums in our DFT code (103 atoms): 908 s on 16 vCPUs (AMD EPYC)."]}